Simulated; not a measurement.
{"formula": "CaMgNp2O8", "space_group": "Cmmm", "property": "orbital make-up of the electronic states", "method": {"name": "r²SCAN+U (U = 1 eV on Np), with Löwdin's projections of the states", "program": "dft", "known_error": "We haven't tested it with a U on an f shell, and without a U another choice of orbitals often changes a share by 10 to 60% of itself, and typically moves a centre by 0.1 eV, or by 0.3 for an early metal's d and 0.7 for a metal's p."}, "notes": ["The DFT code projects the states on free atoms' orbitals, made orthogonal by Löwdin's method, and our own script averages over energy, so counts and shares are approximate.", "A shell's centre is the mean energy of the middle 80% of its filled states, over all its element's atoms, and its marks are the means around their 10% and 90% points. Its count includes its share of the bonds, so a formally empty shell has one too.", "What a shell has below the lowest energy that is counted, as in the 2s bands of N, O and F, is left out, so its count can be short.", "Energies are from the valence-band top, and states are counted down to −12 eV. A shell may have gaps between its marks, so its centre is a mean and needn't be a level. Weight in a distant band can pull a mark far out, and the centre too.", "The U lowers the filled states of the shell that it acts on and raises the empty ones, so these figures depend on its size.", "In reality the 5f states of Np are much changed by spin–orbit coupling and by correlation, which are left out, so their figures are only a rough guide.", "The shares of the highest filled and the lowest empty state are means over any states that are degenerate with them. Those within 0.3 eV can differ, since a flatter band nearby can outweigh that state.", "The rest of the states lies in shells that aren't named, such as most elements' outer s, or in no orbital, as between the atoms. Most metals' empty p shells aren't projected on, so their neighbours' counts and shares take in part of that weight.", "The empty d shell of Ca is projected on for the shares, and not for the counts.", "The d shells of Ca and Np are wide enough to take in part of the neighbours' states, so their weight in the filled states can be too high.", "The remaining notes are on the crystal's structure and ground state.", "The ground state's moments on neptunium are the spins alone, without the orbital moments that spin–orbit coupling brings. The real moments on neptunium, and their order, may be quite different, or they may vanish.", "With spin–orbit coupling a gap in r²SCAN+U is usually too narrow, so it needn't be nearer the real one than the gap without.", "r²SCAN+U can choose the wrong magnetic order, or give one to a crystal that really has none."], "caution": "The crystal's structure or ground state is in some doubt; see the notes after the results.", "structure": {"cell": {"a": 6.631, "b": 6.987, "c": 6.951}, "sites": [["Ca", "2a", 0, 0, 0], ["Mg", "2d", 0, 0, 0.5], ["Np", "4l", 0, 0.5, 0.2551], ["O", "4i", 0, 0.3221, 0], ["O", "4j", 0, 0.3103, 0.5], ["O", "8o", 0.2109, 0, 0.2672]], "relaxed_in": "r²SCAN+U (U = 1 eV on Np)", "starting_structure": "a calculated one from the Alexandria database"}, "values": {"filled_shells": {"Np 6d": {"electrons_per_atom": 1.6, "centre_eV": -3.45, "lower_mark_eV": -4.4, "upper_mark_eV": -1.9}, "Np 5f": {"electrons_per_atom": 3.5, "centre_eV": -1.62, "lower_mark_eV": -3.1, "upper_mark_eV": -0.3}, "O 2p": {"electrons_per_atom": 4.7, "centre_eV": -2.38, "lower_mark_eV": -4.0, "upper_mark_eV": -0.8}}, "shares_within_0.3_eV_of_the_valence_band_top_percent": {"Np 5f": 52, "O 2p": 43, "Ca 3d": 1, "the rest": 4}, "shares_within_0.3_eV_of_the_conduction_band_bottom_percent": {"Np 5f": 90, "O 2p": 7, "Np 6d": 1, "the rest": 2}, "shares_of_the_highest_filled_state_percent": {"O 2p": 63, "Np 5f": 31, "the rest": 6}, "shares_of_the_lowest_empty_state_percent": {"Np 5f": 91, "O 2p": 6, "the rest": 2}}, "ground_state": {"method": "r²SCAN+U", "program": "dft", "energy_above_hull_meV_per_atom": 27, "magnetic_order": "antiferromagnetic"}, "notes_on_the_results": {"notes": ["The remaining notes are on the crystal's structure and ground state.", "The electrons with a U may settle in several states, and this is the lowest that a search found in this cell."]}, "run_times": {"this_property": ["r²SCAN+U single point with density of states, 2 runs (24 atoms, 60 k-points, 576-point k-mesh for the density of states, spin-polarised): 95 s to 1.8 min each on 16 vCPUs (Intel Xeon).", "Of these, the runs added for the analysis of the shells (methods run: r²SCAN+U) used 25 vCPU-minutes.", "Of these, the runs added for the analysis of the band edges (methods run: r²SCAN+U) used 28 vCPU-minutes.", "A calculation may also rest on runs that weren't added for it."]}}